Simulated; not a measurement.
{"compound": "Pb(Me)4", "formula": "C4H12Pb", "g_per_mol": 267.3, "ligands_with_charges_guessed_from_their_bond_lengths": {"Me": "[CH3-], bound by 1 C"}, "crystal": "The start is a measured structure (at 150 K, Holger Fleischer et al., 2003, doi:10.1107/S1600536802022201; COD 2202247). As it's used here, it's in Pa-3 and is made of molecules, with 8 C4H12Pb in a primitive cell.", "method": "Plane-wave PAW DFT in VASP 6.6.1, at 520 eV, without spin–orbit coupling. rev-vdW-DF2 relaxed the crystal, with its cell and in its starting symmetry unless a mode at Γ proved clearly unstable, and the free molecule. r²SCAN-D4, r²SCAN+rVV10 and, in all but the dearest crystals, PBE0-D4 are single points on those structures. The compound is taken to stay this crystal and to evaporate whole: melting, other crystal forms, the loss of a ligand and decomposition weren't calculated, so a value doesn't show that it can be sublimed. Each molecule is in a cube that keeps it over 9 Å from its images, with a dipole correction. The crystal's k-mesh is 2×2×2 for its energies, in a primitive cell of 11.1×11.1×11.1 Å, and repeats over at least 10.5 Å for its relaxation. PBE0's exact exchange is cut off at 7 Å in both phases. No larger or smaller molecule was tried in the vapour. Every method shares rev-vdW-DF2's harmonic vibrations. The crystal has no thermal expansion or disorder, which overstates the entropy of sublimation and the pressure. The gas is ideal, with one conformer and any mirror image. Above its melting point the real pressure is the liquid's, which is lower. The vibrations come from finite differences, of 0.007 Å in the gas and 0.015 Å in the crystal, in a cell of 136 atoms at one k-point, with Phonopy and no dipole–dipole correction. Imaginary modes count as real, and none as under 8 cm⁻¹. By our own approximation, each group that can turn has a weak further spring, so that its entropy tends to a free rotor's and doesn't grow without limit.", "known_errors": ["In a check against measurements, rev-vdW-DF2 met our marks for enthalpies and temperatures, but missed our mark for changes between like compounds. They're mostly halides, carbonyls, cyclopentadienyls and β-diketonates, with no amide or alkoxide. Some vibrations, single points and gases' shapes were redone after its first scores.", "On 69 measured crystals the enthalpy's mean error was 13% in rev-vdW-DF2, 13% in r²SCAN-D4, 19% in r²SCAN+rVV10 and 11% in PBE0-D4, with biases of +8%, +3%, +17% and +3%. Part of that is the measurements', as two of one compound differ by 13% on average, in the 39 that have several. In rev-vdW-DF2 the change between 92 like pairs was off by 14 kJ/mol (81% of its mean size), with the right sign in 40 of the 53 changes of 10 kJ/mol or more.", "On 29, the kelvins at which a measured pressure is reached were off by 8%, 12%, 8% and 12%, in that order of methods, and the pressures by a mean 1.0, 1.6, 1.0 and 1.7 powers of ten. For the 16 metal-organics, hypothetical packings included, log10 of the calculated pressure over the measured one averaged +1.2, +1.9, +0.1 and +2.4, and 9 M(acac)3's entropies of sublimation were 12 to 20% too high, which r²SCAN+rVV10's high enthalpies offset.", "Hypothetical packings were off by 24% in 25 enthalpies and 15% in 6 temperatures, in rev-vdW-DF2. The worst temperature, ZrBr4's, was off by -44%.", "A second DFT program, our DFT code, repeated 44 early crystals' static energies on the same structures. It differed by a mean 1.5% in r²SCAN+rVV10, but was always lower in rev-vdW-DF2: by 4 to 7% for compounds with carbon, and by up to 18% for halides.", "In small crystals, 680 eV (six tested) or finer grids (five) moved the static energies by 0.6% at most. Another 3 Å on the least vacuum and the mesh's least repeat (eleven) moved them by up to 0.3%, or 2% in SbI3. A larger cell for the vibrations moved six crystals' entropies by up to 1.6%, and their lowest optical modes by up to 7%, but in 39 whose first cell had forces of over 0.04 eV/Å it moved the entropy by up to 6%, and in 17 of those a low mode by 10 to 58%. ", "For a random 30 early molecules of over 35 atoms, a longer search of the gas's shapes, from another seed, gained at most 0.6 kJ/mol (0.3% of the static energy). "], "spin": {"net_unpaired_electrons": "0", "about": "No other spin of the crystal's own molecule was calculated."}, "sublimation": [{"change": "Pb(Me)4, crystal → Pb(Me)4, gas", "static_energy_kJ_per_mol": {"rev-vdW-DF2": 55.6, "r²SCAN-D4": 52.6, "r²SCAN+rVV10": 57.7, "PBE0-D4": 56.0, "range": "5.1 kJ/mol, 9% of their mean size"}, "enthalpy_at_298_K_kJ_per_mol": {"rev-vdW-DF2": 49.4, "r²SCAN-D4": 46.3, "r²SCAN+rVV10": 51.4, "PBE0-D4": 49.7, "range": "5.1 kJ/mol, 10% of their mean size"}, "entropy_at_298_K_and_1_bar_J_per_mol_K": 174, "zero_point_change_kJ_per_mol": -4.1}], "vapour_pressure_over_the_crystal": {"°C": [-100, -50, 0, 25], "log10_Pa": {"r²SCAN-D4": [0.0, 3.2, 5.2, 6.0], "r²SCAN+rVV10": [-1.6, 2.0, 4.3, 5.1], "PBE0-D4": [-1.1, 2.4, 4.6, 5.4]}, "K_at_which_it_is_133_Pa_(1_Torr)": {"rev-vdW-DF2": 216, "r²SCAN-D4": 203, "r²SCAN+rVV10": 225, "PBE0-D4": 218, "range": "22 K, 10% of their mean size"}}, "parts_of_the_first_static_energy_kJ_per_mol": {"parting_the_rigid_molecules_in_rev-vdW-DF2": 56.8, "their_relaxing_in_the_gas_in_rev-vdW-DF2": -1.2, "the_D4_term_of_r²SCAN-D4": 32.7, "the_D4_term_of_PBE0-D4": 61.7}, "in_rev-vdW-DF2": {"mean_bonds_Å": {"measured": {"Pb–C": 2.211}, "relaxed_crystal": {"Pb–C": 2.263}, "gas": {"Pb–C": 2.26}}, "crystal": {"stability": "In its first symmetry it had an imaginary mode at Γ, so it was pushed along that and relaxed again. That gained under 0.1 kJ/mol, so the first form was kept.", "density_g_per_cm3": 2.565, "short_contacts_between_molecules_Å": {"H···H": 2.33, "C···H": 2.92, "C···C": 3.83}, "lowest_optical_modes_at_Γ_cm-1": "45i 25i 25i 25i 12 12 12 21 25 25 25 26", "space_group": "Pa-3", "hall_symbol": "-P 2ac 2ab 3", "cell_Å_and_degrees": [11.145, 11.145, 11.145, 90.0, 90.0, 90.0], "fractional_sites": "Pb 0.8731 0.3731 0.1269; C 0.7559 0.2559 0.2441; C 0.9825 0.2567 0.0016; H 0.7401 0.3029 0.3292; H 0.9271 0.1800 0.9743; H 0.0075 0.3103 0.9228; H 0.0631 0.2252 0.0489"}, "gas": {"Pb(Me)4": {"search": "The learned potential OrbMol-v2 relaxed 16 shaken starts, with any groups turned, and no other isomer tried. DFT relaxed the shape that it has in the crystal's start, and the potential's lowest. They ended within 0.3 kJ/mol.", "ligand_atoms_at_bonding_distance": "Pb has 4 C", "dipole_D": 0.0, "symmetry_within_0.3_Å": {"symmetry_number": 12}, "lowest_modes_cm-1": "39 45 45 45 106 106 106 109 109 428 448 448", "structure_Å": "Pb 0.000 0.000 0.000; C -1.401 1.146 -1.354; C -1.187 -1.467 1.244; C 1.508 -1.123 -1.254; C 1.080 1.444 1.363; H -0.817 1.855 -1.954; H -2.129 1.688 -0.738; H -1.920 0.439 -2.011; H -0.500 -2.018 1.898; H -1.916 -0.914 1.849; H -1.708 -2.163 0.576; H 2.080 -0.405 -1.854; H 2.183 -1.677 -0.590; H 0.976 -1.821 -1.912; H 1.653 2.151 0.752; H 1.757 0.880 2.016; H 0.341 1.984 1.968"}}}, "doubts": ["Some of these results are doubtful; see the notes after them."], "notes_on_the_results": {"doubts": ["The crystal has an imaginary mode, of 45i cm⁻¹, so the entropy is less sure."]}, "run_times": ["r²SCAN single point on a molecule, to choose its spin, in VASP (17 atoms): 56 s on 16 vCPUs (AMD EPYC).", "rev-vdW-DF2 relaxation of a crystal and its cell in VASP, 2 runs (136 atoms): 435 to 590 s each on 16 vCPUs (AMD EPYC).", "rev-vdW-DF2 force constants of a crystal by finite differences in VASP (136 atoms): 1,223 s on 16 vCPUs (Intel Xeon).", "phonons and free energies from the force constants, in Phonopy (136 atoms): 4 s on 4 vCPUs (AMD EPYC).", "single points on a crystal, up to r²SCAN+rVV10, in VASP (136 atoms): 289 s on 16 vCPUs (AMD EPYC).", "single points on a crystal, up to PBE0, in VASP (136 atoms): 2,028 s on 16 vCPUs (AMD EPYC).", "rev-vdW-DF2 single point on a molecule in its crystal's shape, in VASP (17 atoms): 59 s on 16 vCPUs (AMD EPYC).", "a search of a molecule's shapes, with the learned potential OrbMol-v2 (17 atoms): 13 s on 8 vCPUs (Intel Xeon).", "rev-vdW-DF2 relaxation of a molecule in VASP, 2 runs (17 atoms): 113 to 163 s each on 16 vCPUs (AMD EPYC).", "rev-vdW-DF2 force constants of a molecule by finite differences in VASP (17 atoms): 599 s on 16 vCPUs (AMD EPYC).", "single points on a molecule, up to r²SCAN+rVV10, in VASP (17 atoms): 247 s on 16 vCPUs (AMD EPYC).", "single points on a molecule, up to PBE0, in VASP (17 atoms): 87 s on 16 vCPUs (AMD EPYC)."]}